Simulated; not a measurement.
{"formula": "LaTi0.125Y0.875O3", "space_group": "Pnma", "property": "random alloy", "of": {"alloy": "LaTi1-xYxO3", "x": 0.875}, "method": {"name": "r²SCAN+U (U = 1.4 eV on Ti) on a special quasirandom cell of 80 atoms, at 0 K and without the entropy of mixing; the gap is HSE06's without spin–orbit coupling, from that cell's highest filled level to its lowest empty one", "program": "The DFT code, and icet 4.0 for the arrangement", "known_error": "In our tests on seven magnetic oxides of Ti or V, HSE06's gap was 0.9 to 2.2 eV wider than the measured one."}, "notes": ["The gap is that of one small arrangement, whose outermost levels may lie on a few atoms, so it can differ in a larger cell.", "In our tests two codes' mixing energies differed by up to 1.3 meV per atom, which here would be 0.06 eV in the interaction parameter.", "HSE06 can hold up the moments of an open d shell, and open a false gap in a compound that is really a metal, or make a real gap far too wide.", "r²SCAN+U can choose the wrong magnetic order for an end member, or give one to a crystal that really has none.", "The cell holds only 2 Ti atoms, so it is a rough stand-in for a random alloy.", "The distances are means over each shared site's 6 nearest atoms.", "The formation energy is relative to double hcp La, hcp Y (ferromagnetic in r²SCAN, unlike the real metal; the moments lower that metal by about 40 meV per Y atom), Ti's fitted energy and O₂'s fitted energy."], "caution": "Some of these results are doubtful; see the notes after them.", "structure": {"cell": {"a": 6.047, "b": 8.457, "c": 5.848}, "sites": [["La", "4c", 0.0504, 0.25, 0.4853], [{"Ti": 0.125, "Y": 0.875}, "4a", 0, 0, 0], ["O", "4c", 0.4445, 0.25, 0.6257], ["O", "8d", 0.1938, 0.5659, 0.6941]], "relaxed_in": "r²SCAN+U", "starting_structure": "one between the relaxed LaTiO3 and LaYO3, both begun in the structure of LaTiO3, which is a measured one from the Crystallography Open Database"}, "values": {"band_gap_eV": 2.83, "mixing_energy_meV_per_atom": 12.6, "interaction_parameter_eV_per_shared_site": 0.577, "formation_energy_eV_per_atom": -3.803, "net_spin_moment_μB_per_atom": 0.0, "mean_sizes_of_spin_moments_in_atomic_spheres_μB": {"Ti": 0.69}, "density_g_per_cm3": 6.01, "volume_Å3_per_atom": 14.95, "volume_above_vegards_law_percent": 0.2, "mean_nearest_neighbour_distances_Å": {"Ti–O": 2.12, "Y–O": 2.26}}, "ground_state": {"method": "r²SCAN+U", "program": "dft", "energy_above_hull_meV_per_atom": 26}, "notes_on_the_results": {"notes": ["LaYO3 keeps this space group, but differs much from LaTiO3 in its atoms' places or its cell's shape, and the mixing energy and Vegard's law are taken from that form.", "Among measured and predicted phases the hull is of La2O3 (P-3m1), Y2O3 (Ia-3) and LaTiO3 (Pnma), and lies 13 meV per atom below those end members.", "The cell's spins were started in the antiferromagnetic order that was found for LaTiO3, with its ions' orbitals filled as in the end members. No other start was tried, so a lower state may exist, and a real alloy's spins may be disordered. The mixing energy is taken from each end member's own lowest state, which for LaYO3 has no moments.", "The search for the arrangement kept half of the Y atoms on the sites of each direction of spin, as a random alloy has them on average.", "A U can give moments to a compound with one d electron that really has none, as it does the metal SrVO₃, and VO₂, whose ions really pair. An end member here has similarly small moments, so the alloy's values may share that doubt.", "The structure is the supercell's average, in LaTiO3's symmetry, and the atoms lie up to 0.24 Å from its sites. A learned potential took the relaxation's first steps, and DFT finished it."]}, "run_times": {"this_property": ["r²SCAN+U single point, 11 runs (20 atoms): from 8 s (72 k-points, light settings) to 18 s (90 k-points, spin-polarised, light settings) on 4 vCPUs (AMD EPYC), summing to 2.7 min.", "r²SCAN+U single point, 21 runs (spin-polarised): from 9 s (20 atoms, 72 k-points, light settings) to 7.2 min (80 atoms, 48 k-points) on 16 vCPUs, summing to 14 min.", "r²SCAN+U search for the lowest filling of the orbitals, 2 runs (20 atoms, 18 k-points, spin-polarised, light settings): 11 to 94 s each on 4 vCPUs (AMD EPYC).", "r²SCAN+U relaxation, 4 runs (spin-polarised): from 22 s (20 atoms, 36 k-points, 8 steps) to 4.8 min (80 atoms, 12 k-points, 5 steps) on 16 vCPUs, summing to 6.5 min.", "r²SCAN+U single point with band energies, 4 runs (spin-polarised): from 21 s (20 atoms, 150 k-points, bands at 43 k-points) to 13 min (80 atoms, 48 k-points, bands at 49 k-points) on 16 vCPUs, summing to 25 min.", "The learned potential PET-MAD, first guess at the structure, which DFT may not use (20 atoms): 13 s on 4 vCPUs (AMD EPYC).", "r²SCAN single point, 3 runs (20 atoms): from 15 s (36 k-points, spin-polarised) to 22 s (144 k-points) on 4 vCPUs (AMD EPYC), summing to 55 s.", "r²SCAN relaxation (20 atoms, 36 k-points, 6 steps): 8 s on 16 vCPUs (AMD EPYC).", "r²SCAN relaxation (20 atoms, 24 k-points, 6 steps): 21 s on 4 vCPUs (AMD EPYC).", "r²SCAN single point with band energies, 3 runs (20 atoms, 144 k-points): from 10 s (bands at 15 k-points) to 17 s (bands at 73 k-points) on 16 vCPUs (AMD EPYC), summing to 38 s.", "The learned potential PET-OMat, relaxations of the shaken end members, with the choice of their supercell (80 atoms): 22 s on 4 vCPUs (Intel Xeon).", "icet and the learned potential PET-OMat, search for a special quasirandom structure, and its relaxation to start DFT from, 2 runs (80 atoms): 41 to 71 s each on 4 vCPUs.", "r²SCAN+U relaxation, unconverged (80 atoms, 12 k-points, spin-polarised, 6 steps): 8.2 min on 16 vCPUs (Intel Xeon).", "HSE06 single point with band energies (80 atoms, 4 k-points, bands at 2 k-points, spin-polarised): 8.3 min on 32 vCPUs (Intel Xeon).", "Together these used 20 vCPU-hours.", "Its runs, timed or not, include those on its pure end members."]}}